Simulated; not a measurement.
{"formula": "Y2MgCoO6", "space_group": "P2_1/c", "property": "magnetic ordering temperature, exchange couplings and magnons", "method": {"name": "r²SCAN+U (U = 2.3 eV on Co) fit to collinear orders' energies, with a classical Monte Carlo", "program": "The DFT code and UppASD 6.0.2", "known_error": "On oxides and fluorides with a U it was mostly too low, and came within a quarter of the measured ordering temperature for 7 of 9 in our first test but only 1 of 11 in a second, where it gave 0.1 to 2 times the measured one, and it was far too high for a ferromagnetic iodide."}, "notes": ["These values belong to the calculated collinear order, which may well not be the real one, and another order would have others.", "The couplings are from the energies of collinear orders, with the relaxed crystal held. 18 runs were made, in cells of up to 40 atoms. The k-meshes have 24 to 48 points.", "The model leaves out anisotropy, which can hold a collinear order against a small gain.", "The Curie–Weiss temperature is much rougher than an ordering temperature, and can have the wrong sign where couplings compete.", "A coupling's neighbours are the number of such pairs that an atom of its first site has, on average.", "With the same couplings, quantum spins S would have mean-field and Curie–Weiss temperatures (S + 1)/S times as large as these classical ones.", "With a U the couplings and magnons may still be too strong. Classical spins order too low, which can hide that in the temperature.", "The remaining notes are on the crystal's structure and ground state.", "In our tests on oxides, the gap in r²SCAN with a U missed measured ones by 0.5 eV on average, and was about as often too wide as too narrow.", "r²SCAN+U can choose the wrong magnetic order, or give one to a crystal that really has none."], "caution": "Some of these results are doubtful; see the notes after them.", "values": {"neel_temperature_K": null, "mean_field_temperature_K": null, "curie_weiss_temperature_K": -4.6, "model_keeps_the_order": false, "magnon_bandwidth_meV": null, "mean_spins_with_what_they_induce_μB": {"Co": 1.0}, "chief_couplings": [{"pair": "Co–Co", "distance_Å": 5.22, "neighbours": 2, "spins": "opposed", "J_meV": -0.22}, {"pair": "Co–Co", "distance_Å": 5.32, "neighbours": 4, "spins": "opposed", "J_meV": -0.12}, {"pair": "Co–Co", "distance_Å": 5.32, "neighbours": 4, "spins": "parallel", "J_meV": 0.03}, {"pair": "Co–Co", "distance_Å": 5.49, "neighbours": 2, "spins": "parallel", "J_meV": -0.13}, {"pair": "Co–Co", "distance_Å": 7.47, "neighbours": 2, "spins": "opposed", "J_meV": -0.03}, {"pair": "Co–Co", "distance_Å": 7.58, "neighbours": 2, "spins": "opposed", "J_meV": -0.03}, {"pair": "Co–Co", "distance_Å": 9.1, "neighbours": 2, "spins": "parallel", "J_meV": 0.0}]}, "structure": {"cell": {"a": 5.219, "b": 5.494, "c": 9.104, "beta": 124.88}, "sites": [["Y", "4e", 0.2659, 0.0667, 0.7488], ["Mg", "2a", 0, 0, 0], ["Co", "2d", 0.5, 0, 0.5], ["O", "4e", 0.1617, 0.0318, 0.2608], ["O", "4e", 0.2563, 0.6892, 0.0491], ["O", "4e", 0.3693, 0.2108, 0.054]], "relaxed_in": "r²SCAN+U (U = 2.3 eV on Co)", "starting_structure": "a calculated one from the Alexandria database"}, "ground_state": {"method": "r²SCAN+U", "program": "dft", "energy_above_hull_meV_per_atom": 16, "magnetic_order": "antiferromagnetic"}, "notes_on_the_results": {"notes": ["They are fitted to E = −Σ J e·e over pairs of unit vectors, so a positive J favours parallel spins. There are 7 couplings, out to 9.1 Å, which take in those of longer bonds. The fit has no separate term for one bond within that reach. The fit misses the energies by 0.00 meV per spin, where those energies span 1.0 meV per spin.", "All of one atom's couplings add up to: Co +0.87 meV. In such a sum each counts as positive where it favours this order. In the model, parallel spins lie 1.0 meV per spin above this order, with the structure held.", "Cooled in UppASD, the model ends in a spiral or canted state, 0.02 meV per spin below this order. That gain is 3.5% of the cooled state's energy. In that state the Co–Co pairs at 5.32 Å that are opposed in this order have a mean cosine of −0.71, and the Co–Co pairs at 5.49 Å that are parallel in this order have a mean cosine of 0.00.", "In a classical Monte Carlo (UppASD) the cooled state orders at 2.1 K, against 3.5 K in mean field. Since that state isn't the collinear order that was calculated, neither of its temperatures is given as a value."]}, "run_times": {"this_property": ["r²SCAN+U single point, 17 runs (spin-polarised): from 12 s to 39 s (both of those: 40 atoms, 24 k-points) on 16 vCPUs (AMD EPYC), summing to 6.4 min.", "r²SCAN+U single point (20 atoms, 48 k-points, spin-polarised): 35 s on 4 vCPUs (AMD EPYC).", "UppASD, classical Heisenberg Monte Carlo temperature scan with the model's ground state (4 spins and 36 couplings per cell, supercells of some thousands of spins): 22 s on 16 vCPUs (AMD EPYC).", "Together these used 1.8 vCPU-hours."]}}